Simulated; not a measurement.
{"formula": "Cu4Zn3", "space_group": "Immm", "property": "relaxed structure and formation energy", "method": {"name": "r²SCAN", "program": "dft", "known_error": "On alloys and other crystals with few anions or none in our tests, it missed measured formation enthalpies by 0.05 eV per atom and volumes by 1.5% on average. Its competing phases and elements may have used any of our builds. Put on one zero, their energies agreed within 0.13 meV per atom in nine of ten, but about one magnetic run in fifty ended in another state."}, "notes": ["The hull is built from a list of measured and predicted phases of these elements, in the same method. Most of those were relaxed by a learned potential and then loosely by DFT, which in a few left the potential's cell as it was.", "In our tests the cohesive energies of 22 transition metals missed by 0.4 eV per atom on average, and a compound carries its elements' errors in proportion.", "The states at the Fermi level are averaged over about 0.1 eV.", "A label such as Cu1 counts that element's sites, in the structure's order.", "The formation energy is relative to fcc Cu and hcp Zn.", "Our list of phases has no other structure of this formula, so none was compared."], "values": {"formation_energy_eV_per_atom": -0.093, "energy_above_hull_meV_per_atom": 7, "cohesive_energy_eV_per_atom": 2.95, "band_gap_eV": 0.0, "states_at_fermi_level_per_eV_per_atom": 0.26, "unenhanced_sommerfeld_coefficient_mJ_per_K2_per_mol_of_atoms": 0.6, "density_g_per_cm3": 8.69, "volume_Å3_per_atom": 12.3, "magnetic_order": "none", "dimensions_of_bonding": 3, "is_polar": false, "nearest_neighbours_Å": {"Cu–Zn": 2.54}, "neighbours": {"Cu1": "5 Zn (4 at 2.54 and 1 at 2.60 Å) and 7 Cu (4 at 2.55 and 3 at 2.66 Å) [cuboctahedron]", "Cu2": "8 Zn (4 at 2.57 and 4 at 2.58 Å) and 4 Cu (3 at 2.66 and 1 at 2.67 Å) [cuboctahedron]", "Zn1": "8 Cu at 2.57 Å and 4 Zn (2 at 2.66 and 2 at 2.71 Å) [cuboctahedron]", "Zn2": "9 Cu (4 at 2.54, 4 at 2.58 and 1 at 2.60 Å) and 3 Zn (2 at 2.66 and 1 at 2.71 Å) [cuboctahedron]"}, "lowest_mixture_of_other_formulas": [{"formula": "Cu3Zn", "space_group": "Pm-3m", "share_of_atoms": 0.511, "formation_energy_eV_per_atom": -0.076, "structure_is_by_analogy": true}, {"formula": "Cu5Zn8", "space_group": "I-43m", "share_of_atoms": 0.489, "formation_energy_eV_per_atom": -0.126, "structure_is_from": "the Materials Project"}], "energy_above_that_mixture_meV_per_atom": 7}, "structure": {"cell": {"a": 2.66, "b": 3.481, "c": 18.595}, "sites": [["Cu", "4i", 0, 0, 0.2852], ["Cu", "4i", 0, 0, 0.4281], ["Zn", "2a", 0, 0, 0], ["Zn", "4i", 0, 0, 0.1455]], "relaxed_in": "r²SCAN", "before_relaxation": {"source": "a calculated one from the Alexandria database", "space_group": "Immm", "cell": {"a": 2.744, "b": 3.393, "c": 19.383}, "sites": [["Cu", "4i", 0, 0, 0.2846], ["Cu", "4i", 0, 0, 0.4278], ["Zn", "2a", 0, 0, 0], ["Zn", "4i", 0, 0, 0.1454]]}}, "notes_on_the_results": {"notes": ["DFT reaches this structure both by itself and after a learned potential has taken the relaxation's first steps. No distortion of lower symmetry was looked for, except any that an order of spins or orbitals brings, so the crystal may be unstable against one.", "No lower state came from starting with parallel spins."]}, "run_times": {"relaxation_and_ground_state": ["The learned potential PET-MAD, first guess at the structure, which DFT may not use (7 atoms): 9 s on 4 vCPUs (Intel Xeon).", "r²SCAN single point, 6 runs (7 atoms): from 7 s (392 k-points, light settings) to 16 s (1,152 k-points) on 4 vCPUs (Intel Xeon), summing to 71 s.", "r²SCAN relaxation, 2 runs (7 atoms, 5 steps): 11 s (160 k-points) and 18 s (392 k-points) on 4 vCPUs (Intel Xeon).", "r²SCAN relaxation, 2 runs (7 atoms): 16 s (480 k-points, 11 steps) and 20 s (1,152 k-points, 9 steps) on 16 vCPUs (Intel Xeon).", "r²SCAN single point with band energies (7 atoms, 640 k-points, bands at 451 k-points): 12 s on 16 vCPUs (Intel Xeon).", "Together these used 20 vCPU-minutes."]}}